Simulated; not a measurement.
{"material": "amorphous Al₀.₈Si₀.₂O₁.₆ on Si", "family": "amorphous insulators on silicon, germanium and other cubic channels", "design": {"channel": "Si", "host": "Al", "guest": "Si", "share": 0.2, "nitrogen": 0}, "what": "one periodic stack of amorphous Al₀.₈Si₀.₂O₁.₆ and Si(001), with two interfaces", "formula": "Al40O96Si98", "method": "A stack is periodic, with two abrupt interfaces on Si(001), and has no native oxide, interlayer, hydrogen or fixed charge. The insulator has just enough extra anions to take the electrons of the faces' cut bonds. The insulator was melted and quenched between the faces by the learned potential PET-MAD, with every mass set to 25 u, under restraints that keep the channel whole, its back bonds free of anions, the anions apart and the film unpolarised. Then r²SCAN relaxed it for up to about eight steps at one k-point, with the channel's inner planes held, and lined up the two sides by the potentials at their atoms. The insulator's edges are medians over 6 cells of the glass alone, which PET-MAD quenched and r²SCAN relaxed. They are from PBE0 with 1/ε∞ of exact exchange, in one snapshot of PET-MAD's zero-point and 300 K vibrations. The channel's edges are HSE06's at r²SCAN's lattice, with the valence edge raised as spin–orbit coupling raises r²SCAN's. The code is our DFT code, but for the channel's lattice and spin–orbit shift and the glass's ε∞, which are VASP's.", "check_against_measurements": {"summary": "This method failed its check, against internal photoemission from one group on 12 channels and photoemission from seven groups on silicon. Between channels, a change in the insulator's conduction edge over the channel's valence edge was 0.68 eV off (root mean square), where 0.5 was allowed and predicting no change gives 0.70. A change of insulator was 0.69 eV off for electrons, against 0.64, and 0.87 for holes, against 0.92. Without silica, both were about twice as far off as predicting no change. Against internal photoemission, the conduction edges of insulators other than silica lay 0.5 eV too low on silicon, on average, and 0.5 eV too high on germanium. Barriers for holes were 0.7 eV too high on average, and Al₂O₃'s and HfO₂'s on silicon 0.9 to 2.3 eV too high. Nine of the alloy channels weren't compared, SiGe among them. The channel's gap, which the barrier for electrons subtracts, is unchecked, as are the density, the permittivity and the bonds.", "properties": {}}, "caveats": ["The potential feels no long-range field, and it sets where the ions near the interface end up, and so the interface's dipole. Melting eight pairs again in r²SCAN moved their mean barriers by up to 0.7 eV, and the standard errors leave that out.", "A stack has a gap if r²SCAN gives it over 0.3 eV at its one k-point. The others are averaged in, and the mean is unsound if they are the majority.", "By our own rule, a cell is partly crystallised if its cations' strongest Bragg peak is over half a perfect crystal's. Glassy ones have 0.15 to 0.4 of it, and some lie between.", "The hybrid's gaps of these glasses can miss those of real films by about 2 eV either way. Silica's is 9.9 eV against a measured 8.9 (Afanas'ev and Stesmans, 2000)."], "why_null": "On silicon, melts by this potential put the conduction edges of Al₂O₃, AlN and ZrO₂ 0.9 to 1.7 eV below those from internal photoemission, so such melts' barriers are left null where the cations are mostly Al or mostly Zr.", "against_photoemission": "This very pair wasn't compared. In the check's Al₂O₃ on Si, the insulator's conduction edge over the channel's valence edge is 1.37 eV below the median of 4 series of measurements (whose values span 0.6 eV), and the barrier for holes is 1.87 eV above the median of 6 series of measurements (whose values span 1.0 eV). This design may miss by another amount.", "this_stack": {"electron_barrier_ev": null, "hole_barrier_ev": null, "r2scan_gap_at_one_k_point_ev": 1.071}, "mean_of_all_stacks": {"electron_barrier_ev": null, "hole_barrier_ev": null, "percent_with_a_gap": 90.0}, "partly_crystallised": false, "strongest_bragg_peak_of_the_cations": 0.204, "mean_atom_of_the_channel_faces": {"bonds_to_insulator_anions": 2.0, "bonds_to_insulator_cations": 0.062, "bonds_along_the_face": 0.0, "share_with_under_four_bonds": 0.0}, "largest_force_left_ev_angstrom": 0.061, "quench_ps": 13.8, "structure_from_learned_potential": {"lattice_angstrom": [[10.88, 0.0, 0.0], [0.0, 10.88, 0.0], [0.0, 0.0, 31.854]], "sites_fractional": [["Si", 0.9996, 0.0274, 0.4366], ["Si", 0.2153, 0.233, 0.4391], ["Si", 0.0254, 0.5141, 0.4285], ["Si", 0.2268, 0.7294, 0.4198], ["Si", 0.5163, 0.0197, 0.4321], ["Si", 0.7133, 0.2407, 0.4318], ["Si", 0.5168, 0.5313, 0.4223], ["Si", 0.7308, 0.725, 0.4174], ["Si", 0.1253, 0.3671, 0.3871], ["Si", 0.3644, 0.126, 0.3923], ["Si", 0.1113, 0.8851, 0.3887], ["Si", 0.3722, 0.6274, 0.3781], ["Si", 0.6151, 0.3735, 0.3846], ["Si", 0.8665, 0.1341, 0.3897], ["Si", 0.6206, 0.8816, 0.3841], ["Si", 0.8755, 0.6092, 0.3826], ["Si", 0.9964, 0.2489, 0.3437], ["Si", 0.247, 0.0007, 0.345], ["Si", 0.9969, 0.7504, 0.3431], ["Si", 0.2466, 0.492, 0.3412], ["Si", 0.4889, 0.2456, 0.3439], ["Si", 0.7524, 0.0034, 0.343], ["Si", 0.5011, 0.7555, 0.3399], ["Si", 0.7459, 0.4915, 0.3409], ["Si", 0.125, 0.125, 0.2988], ["Si", 0.375, 0.375, 0.2988], ["Si", 0.125, 0.625, 0.2988], ["Si", 0.375, 0.875, 0.2988], ["Si", 0.625, 0.125, 0.2988], ["Si", 0.875, 0.375, 0.2988], ["Si", 0.625, 0.625, 0.2988], ["Si", 0.875, 0.875, 0.2988], ["Si", 0.0, 0.0, 0.2562], ["Si", 0.25, 0.25, 0.2562], ["Si", 0.0, 0.5, 0.2562], ["Si", 0.25, 0.75, 0.2562], ["Si", 0.5, 0.0, 0.2562], ["Si", 0.75, 0.25, 0.2562], ["Si", 0.5, 0.5, 0.2562], ["Si", 0.75, 0.75, 0.2562], ["Si", 0.125, 0.375, 0.2135], ["Si", 0.375, 0.125, 0.2135], ["Si", 0.125, 0.875, 0.2135], ["Si", 0.375, 0.625, 0.2135], ["Si", 0.625, 0.375, 0.2135], ["Si", 0.875, 0.125, 0.2135], ["Si", 0.625, 0.875, 0.2135], ["Si", 0.875, 0.625, 0.2135], ["Si", 0.0, 0.25, 0.1708], ["Si", 0.25, 0.0, 0.1708], ["Si", 0.0, 0.75, 0.1708], ["Si", 0.25, 0.5, 0.1708], ["Si", 0.5, 0.25, 0.1708], ["Si", 0.75, 0.0, 0.1708], ["Si", 0.5, 0.75, 0.1708], ["Si", 0.75, 0.5, 0.1708], ["Si", 0.125, 0.125, 0.1281], ["Si", 0.375, 0.375, 0.1281], ["Si", 0.125, 0.625, 0.1281], ["Si", 0.375, 0.875, 0.1281], ["Si", 0.625, 0.125, 0.1281], ["Si", 0.875, 0.375, 0.1281], ["Si", 0.625, 0.625, 0.1281], ["Si", 0.875, 0.875, 0.1281], ["Si", 0.0012, 0.0041, 0.0847], ["Si", 0.2518, 0.2451, 0.0841], ["Si", 0.0029, 0.4985, 0.0857], ["Si", 0.2563, 0.7429, 0.0857], ["Si", 0.5022, 0.0009, 0.0844], ["Si", 0.7556, 0.245, 0.0836], ["Si", 0.5015, 0.5021, 0.0845], ["Si", 0.7498, 0.7475, 0.0853], ["Si", 0.1304, 0.3769, 0.0423], ["Si", 0.3784, 0.1223, 0.0396], ["Si", 0.1331, 0.8744, 0.0474], ["Si", 0.3835, 0.6285, 0.0388], ["Si", 0.6269, 0.3726, 0.0437], ["Si", 0.881, 0.1235, 0.0365], ["Si", 0.6282, 0.8747, 0.0421], ["Si", 0.8792, 0.6236, 0.0435], ["Si", 0.9889, 0.279, 0.9964], ["Si", 0.266, 0.9733, 0.0005], ["Si", 0.9971, 0.7672, 0.0053], ["Si", 0.2818, 0.4747, 0.9996], ["Si", 0.4915, 0.2673, 0.9989], ["Si", 0.7783, 0.9633, 0.9981], ["Si", 0.4864, 0.78, 0.9961], ["Si", 0.764, 0.4851, 0.0026], ["O", 0.2484, 0.9723, 0.7626], ["O", 0.2197, 0.7237, 0.7272], ["O", 0.8146, 0.7747, 0.4559], ["O", 0.1879, 0.0166, 0.9603], ["O", 0.0159, 0.4666, 0.4764], ["O", 0.1193, 0.3655, 0.8753], ["O", 0.5027, 0.5502, 0.8931], ["O", 0.8724, 0.3774, 0.9844], ["O", 0.8557, 0.3296, 0.8923], ["O", 0.6085, 0.3985, 0.5486], ["O", 0.8907, 0.0622, 0.7675], ["Al", 0.9902, 0.0777, 0.6483], ["Al", 0.9711, 0.3687, 0.6547], ["O", 0.3747, 0.7056, 0.6649], ["O", 0.864, 0.0242, 0.679], ["Al", 0.1658, 0.2254, 0.6962], ["O", 0.9066, 0.3448, 0.7694], ["Al", 0.8653, 0.7075, 0.7577], ["O", 0.5735, 0.8522, 0.8004], ["Si", 0.8519, 0.6562, 0.5518], ["O", 0.5551, 0.2297, 0.9554], ["O", 0.298, 0.9878, 0.8417], ["O", 0.5794, 0.5549, 0.8046], ["Al", 0.7504, 0.2567, 0.8547], ["O", 0.6995, 0.2276, 0.8012], ["Al", 0.8514, 0.4467, 0.9294], ["O", 0.7475, 0.3143, 0.4739], ["Al", 0.2404, 0.3674, 0.6192], ["Al", 0.0251, 0.4324, 0.7524], ["O", 0.1397, 0.8363, 0.8947], ["O", 0.4701, 0.8022, 0.7247], ["O", 0.0718, 0.0991, 0.5499], ["Al", 0.5082, 0.4654, 0.8495], ["Al", 0.2707, 0.7258, 0.5482], ["O", 0.1562, 0.1277, 0.8822], ["O", 0.3218, 0.4755, 0.6489], ["O", 0.6901, 0.1343, 0.8862], ["O", 0.8873, 0.3285, 0.546], ["O", 0.3851, 0.3697, 0.9907], ["O", 0.9096, 0.174, 0.8422], ["Si", 0.3607, 0.6983, 0.7163], ["Al", 0.6424, 0.7105, 0.8038], ["O", 0.1207, 0.6286, 0.4303], ["O", 0.4823, 0.5947, 0.6009], ["O", 0.6, 0.8193, 0.6421], ["O", 0.9643, 0.8254, 0.733], ["O", 0.057, 0.3501, 0.703], ["Si", 0.2043, 0.9208, 0.8079], ["O", 0.8917, 0.8667, 0.9917], ["Si", 0.2917, 0.1284, 0.8592], ["O", 0.4685, 0.9586, 0.475], ["Al", 0.0807, 0.6056, 0.6156], ["O", 0.1747, 0.8603, 0.5507], ["Al", 0.0097, 0.2424, 0.567], ["Al", 0.5704, 0.9596, 0.6166], ["O", 0.6245, 0.0806, 0.6435], ["O", 0.8201, 0.7276, 0.8109], ["O", 0.2386, 0.6556, 0.5992], ["Al", 0.0053, 0.2245, 0.888], ["O", 0.2302, 0.7775, 0.8178], ["O", 0.9876, 0.5975, 0.5686], ["Al", 0.6211, 0.6745, 0.6176], ["O", 0.0749, 0.0838, 0.6976], ["Si", 0.246, 0.7542, 0.8687], ["Al", 0.5357, 0.4896, 0.7548], ["Al", 0.3835, 0.6386, 0.4886], ["O", 0.1586, 0.4333, 0.7873], ["O", 0.9204, 0.9754, 0.4788], ["Si", 0.8047, 0.7808, 0.8597], ["Al", 0.3085, 0.3486, 0.7842], ["Al", 0.7064, 0.0608, 0.6885], ["O", 0.068, 0.7228, 0.9643], ["O", 0.8936, 0.788, 0.532], ["O", 0.2629, 0.3061, 0.4808], ["O", 0.2259, 0.4996, 0.9535], ["O", 0.6592, 0.6171, 0.6682], ["Al", 0.5235, 0.7018, 0.9014], ["Al", 0.6272, 0.7686, 0.6985], ["Si", 0.3547, 0.6052, 0.6295], ["Al", 0.1925, 0.4757, 0.8428], ["O", 0.3509, 0.3755, 0.5746], ["O", 0.9033, 0.7305, 0.891], ["Al", 0.9591, 0.9881, 0.7243], ["Si", 0.6837, 0.462, 0.6723], ["O", 0.2984, 0.7518, 0.4634], ["Al", 0.0691, 0.7058, 0.7113], ["Al", 0.7996, 0.0299, 0.9053], ["O", 0.5507, 0.742, 0.9532], ["Al", 0.5513, 0.2141, 0.9017], ["O", 0.4732, 0.3405, 0.7688], ["O", 0.1073, 0.128, 0.4512], ["O", 0.8236, 0.5386, 0.5212], ["O", 0.7076, 0.7016, 0.7441], ["Al", 0.8227, 0.2153, 0.7649], ["Si", 0.8224, 0.8681, 0.4949], ["Al", 0.525, 0.8919, 0.5207], ["Si", 0.0968, 0.9684, 0.5696], ["O", 0.7309, 0.9859, 0.951], ["Al", 0.1099, 0.9929, 0.9144], ["O", 0.2933, 0.2012, 0.8131], ["O", 0.3495, 0.4415, 0.8308], ["O", 0.4515, 0.5102, 0.4678], ["O", 0.0435, 0.9595, 0.6156], ["Al", 0.1141, 0.4221, 0.9275], ["O", 0.405, 0.1673, 0.8867], ["O", 0.3746, 0.8775, 0.9863], ["O", 0.6616, 0.738, 0.8662], ["O", 0.6197, 0.1265, 0.4426], ["O", 0.4277, 0.7482, 0.529], ["O", 0.9814, 0.5945, 0.7435], ["O", 0.0496, 0.2805, 0.9472], ["O", 0.1695, 0.6181, 0.8731], ["O", 0.9708, 0.2229, 0.6232], ["Al", 0.5823, 0.2195, 0.7621], ["Al", 0.9817, 0.4596, 0.529], ["Al", 0.5381, 0.9257, 0.7557], ["O", 0.6577, 0.9289, 0.7167], ["O", 0.6468, 0.4362, 0.7207], ["O", 0.3814, 0.7655, 0.885], ["O", 0.8273, 0.4296, 0.6629], ["O", 0.2688, 0.2389, 0.738], ["O", 0.0419, 0.6852, 0.6591], ["O", 0.6223, 0.634, 0.4355], ["O", 0.6877, 0.8974, 0.5123], ["O", 0.7036, 0.1844, 0.7249], ["Al", 0.5131, 0.4204, 0.5898], ["O", 0.1143, 0.364, 0.5499], ["Al", 0.2614, 0.4008, 0.5256], ["O", 0.0877, 0.4462, 0.6255], ["O", 0.218, 0.2307, 0.645], ["Al", 0.0415, 0.6822, 0.9126], ["O", 0.4843, 0.0837, 0.7596], ["O", 0.9901, 0.5252, 0.9234], ["Al", 0.9241, 0.0259, 0.8218], ["O", 0.5983, 0.3348, 0.8655], ["O", 0.063, 0.9545, 0.8164], ["O", 0.7327, 0.5245, 0.9542], ["O", 0.959, 0.0644, 0.9128], ["Al", 0.7435, 0.3864, 0.5224], ["O", 0.4117, 0.5721, 0.7356], ["O", 0.5003, 0.9512, 0.5703], ["O", 0.5932, 0.4032, 0.6375], ["O", 0.7437, 0.6724, 0.5846], ["O", 0.2673, 0.571, 0.522], ["Al", 0.3237, 0.1106, 0.7662], ["O", 0.8226, 0.9337, 0.8565]]}, "structure_after_r2scan": {"lattice_angstrom": [[10.88, 0.0, 0.0], [0.0, 10.88, 0.0], [0.0, 0.0, 31.854]], "sites_fractional": [["Si", 0.0033, 0.0306, 0.4337], ["Si", 0.2202, 0.2313, 0.4361], ["Si", 0.027, 0.5124, 0.4273], ["Si", 0.2236, 0.7323, 0.4251], ["Si", 0.5215, 0.0211, 0.4302], ["Si", 0.7167, 0.2413, 0.4302], ["Si", 0.5232, 0.5314, 0.421], ["Si", 0.734, 0.7266, 0.4162], ["Si", 0.129, 0.3683, 0.3863], ["Si", 0.368, 0.1254, 0.3914], ["Si", 0.1144, 0.8854, 0.3895], ["Si", 0.3721, 0.6334, 0.3817], ["Si", 0.6179, 0.374, 0.3835], ["Si", 0.8686, 0.1363, 0.3885], ["Si", 0.6243, 0.8831, 0.3835], ["Si", 0.8771, 0.609, 0.3823], ["Si", 0.9986, 0.2508, 0.3428], ["Si", 0.2483, 0.0008, 0.3446], ["Si", 0.9994, 0.7504, 0.3432], ["Si", 0.2501, 0.4968, 0.3418], ["Si", 0.4906, 0.2461, 0.3431], ["Si", 0.7542, 0.0048, 0.3422], ["Si", 0.5012, 0.7562, 0.3405], ["Si", 0.7474, 0.4929, 0.3402], ["Si", 0.125, 0.125, 0.2988], ["Si", 0.375, 0.375, 0.2988], ["Si", 0.125, 0.625, 0.2988], ["Si", 0.375, 0.875, 0.2988], ["Si", 0.625, 0.125, 0.2988], ["Si", 0.875, 0.375, 0.2988], ["Si", 0.625, 0.625, 0.2988], ["Si", 0.875, 0.875, 0.2988], ["Si", 0.0, 0.0, 0.2562], ["Si", 0.25, 0.25, 0.2562], ["Si", 0.0, 0.5, 0.2562], ["Si", 0.25, 0.75, 0.2562], ["Si", 0.5, 0.0, 0.2562], ["Si", 0.75, 0.25, 0.2562], ["Si", 0.5, 0.5, 0.2562], ["Si", 0.75, 0.75, 0.2562], ["Si", 0.125, 0.375, 0.2135], ["Si", 0.375, 0.125, 0.2135], ["Si", 0.125, 0.875, 0.2135], ["Si", 0.375, 0.625, 0.2135], ["Si", 0.625, 0.375, 0.2135], ["Si", 0.875, 0.125, 0.2135], ["Si", 0.625, 0.875, 0.2135], ["Si", 0.875, 0.625, 0.2135], ["Si", 0.0, 0.25, 0.1708], ["Si", 0.25, 0.0, 0.1708], ["Si", 0.0, 0.75, 0.1708], ["Si", 0.25, 0.5, 0.1708], ["Si", 0.5, 0.25, 0.1708], ["Si", 0.75, 0.0, 0.1708], ["Si", 0.5, 0.75, 0.1708], ["Si", 0.75, 0.5, 0.1708], ["Si", 0.125, 0.125, 0.1281], ["Si", 0.375, 0.375, 0.1281], ["Si", 0.125, 0.625, 0.1281], ["Si", 0.375, 0.875, 0.1281], ["Si", 0.625, 0.125, 0.1281], ["Si", 0.875, 0.375, 0.1281], ["Si", 0.625, 0.625, 0.1281], ["Si", 0.875, 0.875, 0.1281], ["Si", 0.0007, 0.0034, 0.0847], ["Si", 0.2518, 0.2453, 0.0841], ["Si", 0.0022, 0.4985, 0.0855], ["Si", 0.2553, 0.7435, 0.0855], ["Si", 0.5014, 0.001, 0.0842], ["Si", 0.7547, 0.246, 0.0836], ["Si", 0.5002, 0.5024, 0.0844], ["Si", 0.7488, 0.7482, 0.0851], ["Si", 0.1291, 0.376, 0.0419], ["Si", 0.3767, 0.122, 0.0391], ["Si", 0.1305, 0.8734, 0.0468], ["Si", 0.3806, 0.6275, 0.0381], ["Si", 0.6244, 0.3716, 0.0434], ["Si", 0.8788, 0.1224, 0.0364], ["Si", 0.6257, 0.874, 0.0414], ["Si", 0.8777, 0.6236, 0.0432], ["Si", 0.9869, 0.2776, 0.9966], ["Si", 0.2635, 0.973, 0.0004], ["Si", 0.994, 0.7667, 0.0047], ["Si", 0.2792, 0.4731, 0.9992], ["Si", 0.4891, 0.2673, 0.9985], ["Si", 0.7764, 0.9631, 0.998], ["Si", 0.4828, 0.7795, 0.9956], ["Si", 0.7622, 0.4847, 0.0031], ["O", 0.2446, 0.9718, 0.7606], ["O", 0.2237, 0.7239, 0.7235], ["O", 0.8183, 0.7749, 0.4551], ["O", 0.1854, 0.0165, 0.9597], ["O", 0.0227, 0.4604, 0.4751], ["O", 0.1165, 0.3648, 0.8743], ["O", 0.5054, 0.5515, 0.8903], ["O", 0.8708, 0.3766, 0.9843], ["O", 0.8511, 0.3293, 0.8913], ["O", 0.6212, 0.4035, 0.5479], ["O", 0.8922, 0.0649, 0.7658], ["Al", 0.9928, 0.0824, 0.6461], ["Al", 0.972, 0.3755, 0.6521], ["O", 0.3748, 0.7087, 0.6593], ["O", 0.8673, 0.0283, 0.6772], ["Al", 0.1684, 0.2323, 0.6929], ["O", 0.9066, 0.3463, 0.7665], ["Al", 0.8668, 0.7105, 0.7549], ["O", 0.5677, 0.8475, 0.7966], ["Si", 0.8584, 0.6612, 0.5488], ["O", 0.5516, 0.2295, 0.9544], ["O", 0.2964, 0.9873, 0.8392], ["O", 0.5776, 0.554, 0.8016], ["Al", 0.7475, 0.2559, 0.8536], ["O", 0.6987, 0.2278, 0.7995], ["Al", 0.8477, 0.4439, 0.9297], ["O", 0.7546, 0.3155, 0.4721], ["Al", 0.236, 0.3714, 0.6117], ["Al", 0.0251, 0.4351, 0.75], ["O", 0.1375, 0.8371, 0.8933], ["O", 0.4716, 0.8033, 0.7196], ["O", 0.0698, 0.1046, 0.5474], ["Al", 0.5073, 0.4648, 0.8474], ["Al", 0.268, 0.7338, 0.536], ["O", 0.1544, 0.1258, 0.8807], ["O", 0.3136, 0.4852, 0.6406], ["O", 0.6872, 0.1332, 0.8848], ["O", 0.8958, 0.3365, 0.5447], ["O", 0.3827, 0.3691, 0.989], ["O", 0.9078, 0.175, 0.8408], ["Si", 0.3633, 0.6986, 0.7106], ["Al", 0.6411, 0.7093, 0.8017], ["O", 0.1158, 0.6319, 0.432], ["O", 0.4877, 0.5959, 0.5968], ["O", 0.6068, 0.8206, 0.6388], ["O", 0.9664, 0.8287, 0.7302], ["O", 0.0593, 0.3562, 0.7004], ["Si", 0.202, 0.9197, 0.806], ["O", 0.8893, 0.8664, 0.9904], ["Si", 0.2896, 0.1269, 0.8576], ["O", 0.471, 0.9561, 0.4724], ["Al", 0.0881, 0.6138, 0.6119], ["O", 0.1765, 0.869, 0.5463], ["Al", 0.0141, 0.2471, 0.5656], ["Al", 0.575, 0.9607, 0.6133], ["O", 0.6278, 0.0798, 0.6413], ["O", 0.818, 0.7297, 0.8083], ["O", 0.2412, 0.6675, 0.5916], ["Al", 0.0023, 0.2241, 0.8874], ["O", 0.226, 0.7767, 0.8165], ["O", 0.996, 0.6044, 0.5647], ["Al", 0.6255, 0.6752, 0.6139], ["O", 0.0774, 0.0897, 0.6953], ["Si", 0.2416, 0.7532, 0.8675], ["Al", 0.5348, 0.4886, 0.7517], ["Al", 0.3975, 0.6294, 0.4885], ["O", 0.1573, 0.4329, 0.7857], ["O", 0.9242, 0.9793, 0.4762], ["Si", 0.8031, 0.7817, 0.8574], ["Al", 0.3068, 0.3474, 0.7827], ["Al", 0.7088, 0.0616, 0.6865], ["O", 0.0633, 0.7238, 0.9628], ["O", 0.8983, 0.7947, 0.5301], ["O", 0.2688, 0.2999, 0.4787], ["O", 0.2224, 0.4989, 0.9528], ["O", 0.6592, 0.6177, 0.665], ["Al", 0.5207, 0.7023, 0.9003], ["Al", 0.6305, 0.7691, 0.6952], ["Si", 0.3548, 0.6133, 0.6219], ["Al", 0.1905, 0.4739, 0.8416], ["O", 0.3616, 0.3689, 0.5712], ["O", 0.9025, 0.7292, 0.8878], ["Al", 0.9631, 0.9924, 0.7224], ["Si", 0.683, 0.4631, 0.6699], ["O", 0.2807, 0.7444, 0.4734], ["Al", 0.072, 0.7093, 0.7084], ["Al", 0.7964, 0.0295, 0.9046], ["O", 0.5459, 0.7439, 0.9518], ["Al", 0.5488, 0.2139, 0.9008], ["O", 0.4722, 0.34, 0.7669], ["O", 0.1112, 0.1286, 0.4493], ["O", 0.8307, 0.5442, 0.5182], ["O", 0.7102, 0.7029, 0.7407], ["Al", 0.822, 0.2171, 0.7632], ["Si", 0.8269, 0.873, 0.4924], ["Al", 0.5302, 0.8919, 0.518], ["Si", 0.0983, 0.974, 0.5663], ["O", 0.729, 0.9865, 0.9505], ["Al", 0.1072, 0.9925, 0.9141], ["O", 0.2912, 0.2002, 0.8113], ["O", 0.3479, 0.4403, 0.8292], ["O", 0.4637, 0.5019, 0.4672], ["O", 0.0476, 0.9663, 0.6128], ["Al", 0.1108, 0.4206, 0.9271], ["O", 0.4039, 0.1651, 0.8847], ["O", 0.3708, 0.8767, 0.9854], ["O", 0.66, 0.7391, 0.8636], ["O", 0.6233, 0.1278, 0.4428], ["O", 0.4397, 0.7464, 0.5262], ["O", 0.9841, 0.598, 0.7412], ["O", 0.0444, 0.2785, 0.9461], ["O", 0.1655, 0.6169, 0.8716], ["O", 0.9712, 0.2277, 0.6214], ["Al", 0.581, 0.218, 0.7607], ["Al", 0.9906, 0.4647, 0.5275], ["Al", 0.5372, 0.9242, 0.7522], ["O", 0.6589, 0.9296, 0.7142], ["O", 0.6471, 0.436, 0.7182], ["O", 0.3781, 0.763, 0.8829], ["O", 0.8268, 0.4321, 0.6608], ["O", 0.2685, 0.2392, 0.736], ["O", 0.0481, 0.6909, 0.656], ["O", 0.6258, 0.6364, 0.4354], ["O", 0.693, 0.9028, 0.5105], ["O", 0.7025, 0.1832, 0.7236], ["Al", 0.5174, 0.4197, 0.5869], ["O", 0.1278, 0.3643, 0.5514], ["Al", 0.2732, 0.3952, 0.5225], ["O", 0.0835, 0.4544, 0.6225], ["O", 0.217, 0.2398, 0.6416], ["Al", 0.0367, 0.6791, 0.9119], ["O", 0.4822, 0.0822, 0.7575], ["O", 0.9859, 0.5229, 0.9221], ["Al", 0.9233, 0.0272, 0.8204], ["O", 0.5948, 0.333, 0.8635], ["O", 0.0603, 0.9531, 0.8141], ["O", 0.7308, 0.5239, 0.9546], ["O", 0.9564, 0.0633, 0.9109], ["Al", 0.7522, 0.3917, 0.5196], ["O", 0.4158, 0.5729, 0.7301], ["O", 0.5042, 0.9533, 0.5674], ["O", 0.5918, 0.4032, 0.6357], ["O", 0.7528, 0.6745, 0.5829], ["O", 0.2793, 0.5613, 0.5204], ["Al", 0.3211, 0.1096, 0.7643], ["O", 0.8204, 0.9347, 0.8546]]}, "definitions": "The barrier for holes is the channel's valence edge less the insulator's, and that for electrons is the insulator's conduction edge less the channel's. By our own rule, the glass's valence edge passes over one filled level for every 20 anions, which in oxides usually puts it 0.2 to 0.7 eV under the highest, and with nitrogen can put it further. Its conduction edge passes over up to as many empty levels that are spread over fewer than ten atoms.", "run_times": ["r²SCAN and HSE06 on the channel's crystal in our DFT code (8 atoms): 26 s on 16 vCPUs (Intel Xeon).", "melt, quench and vibrations of the glass with PET-MAD, 6 runs (117 atoms): 1,820 to 1,961 s each on 4 vCPUs (AMD EPYC).", "r²SCAN relaxation of the glass in our DFT code, 6 runs (117 atoms): 81 to 266 s each on 16 vCPUs (AMD EPYC).", "levels of the glass in our DFT code, once with HSE06 and twice with dielectric-dependent PBE0, 6 runs (117 atoms): 115 to 319 s each on 16 vCPUs (AMD EPYC).", "melt and quench of the insulator on the channel with PET-MAD, 10 runs (234 atoms): 831 to 1,575 s each on 16 vCPUs (AMD EPYC, Intel Xeon).", "r²SCAN relaxation of the stack in our DFT code, 10 runs (234 atoms): 92 to 159 s each on 16 vCPUs (AMD EPYC, Intel Xeon)."]}